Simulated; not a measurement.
{"material": "amorphous Hf₀.₇Sr₀.₃O₁.₇ on SiGe", "family": "amorphous insulators on silicon, germanium and other cubic channels", "design": {"channel": "SiGe", "host": "Hf", "guest": "Sr", "share": 0.3, "nitrogen": 0}, "what": "one cell of amorphous Hf₀.₇Sr₀.₃O₁.₇", "formula": "Hf26Sr11O63", "method": "Quenched from the melt with the learned potential PET-MAD, which also gave the vibrations, and relaxed with its cell in r²SCAN (our DFT code). The gap with vibrations is from one snapshot, so its difference from the gap at rest is noisy. A gap is at Γ. It passes over one filled level for every 20 anions, and up to as many empty ones that are spread over fewer than ten atoms. The optical permittivity is from r²SCAN in VASP.", "check_against_measurements": {"summary": "This method failed its check, against internal photoemission from one group on 12 channels and photoemission from seven groups on silicon. Between channels, a change in the insulator's conduction edge over the channel's valence edge was 0.68 eV off (root mean square), where 0.5 was allowed and predicting no change gives 0.70. A change of insulator was 0.69 eV off for electrons, against 0.64, and 0.87 for holes, against 0.92. Without silica, both were about twice as far off as predicting no change. Against internal photoemission, the conduction edges of insulators other than silica lay 0.5 eV too low on silicon, on average, and 0.5 eV too high on germanium. Barriers for holes were 0.7 eV too high on average, and Al₂O₃'s and HfO₂'s on silicon 0.9 to 2.3 eV too high. Nine of the alloy channels weren't compared, SiGe among them. The channel's gap, which the barrier for electrons subtracts, is unchecked, as are the density, the permittivity and the bonds.", "properties": {}}, "caveats": ["By our own rule, a cell is partly crystallised if its cations' strongest Bragg peak is over half a perfect crystal's. Glassy ones have 0.15 to 0.4 of it, and some lie between.", "The hybrid's gaps of these glasses can miss those of real films by about 2 eV either way. Silica's is 9.9 eV against a measured 8.9 (Afanas'ev and Stesmans, 2000)."], "quench_ps": 13.8, "partly_crystallised": false, "density_g_cm3": 7.347, "optical_permittivity_zz": 3.591, "gap_ev": {"r2scan": 4.353, "hse06": 5.356, "dielectric_dependent_pbe0": 6.36, "dielectric_dependent_pbe0_with_vibrations": 6.213}, "cations": {"Hf": {"anions_around": 5.885, "median_bond_angstrom": 2.077}, "Sr": {"anions_around": 6.273, "median_bond_angstrom": 2.545}}, "largest_force_left_ev_angstrom": 0.035, "structure_from_learned_potential": {"lattice_angstrom": [[11.469, 0.0, 0.0], [0.0, 11.469, 0.0], [0.0, 0.0, 11.469]], "sites_fractional": [["O", 0.1998, 0.6495, 0.9496], ["Sr", 0.5902, 0.7202, 0.1067], ["O", 0.5919, 0.0395, 0.4749], ["O", 0.554, 0.2749, 0.9594], ["Hf", 0.0851, 0.6931, 0.6937], ["Sr", 0.822, 0.5431, 0.7193], ["O", 0.6143, 0.2611, 0.2591], ["Hf", 0.2846, 0.4273, 0.3657], ["O", 0.3195, 0.4224, 0.1291], ["O", 0.8937, 0.409, 0.2736], ["Hf", 0.0913, 0.9933, 0.8493], ["O", 0.9657, 0.0485, 0.7258], ["O", 0.9194, 0.275, 0.6628], ["O", 0.8204, 0.8619, 0.3694], ["O", 0.9804, 0.702, 0.3597], ["Hf", 0.9983, 0.1373, 0.5713], ["Hf", 0.7752, 0.2876, 0.5609], ["Hf", 0.9018, 0.4597, 0.1002], ["O", 0.6686, 0.3684, 0.7171], ["Hf", 0.6348, 0.2214, 0.8075], ["O", 0.2322, 0.9561, 0.2596], ["O", 0.1191, 0.5197, 0.7349], ["Sr", 0.3862, 0.0892, 0.9569], ["Hf", 0.1094, 0.9951, 0.1341], ["O", 0.6309, 0.6116, 0.5789], ["O", 0.8051, 0.4489, 0.5208], ["O", 0.3251, 0.007, 0.6859], ["O", 0.721, 0.6615, 0.267], ["O", 0.7147, 0.1388, 0.6618], ["Sr", 0.6911, 0.4597, 0.3248], ["Sr", 0.4066, 0.4328, 0.9195], ["O", 0.0092, 0.8618, 0.172], ["Hf", 0.6611, 0.2349, 0.1005], ["O", 0.9928, 0.045, 0.9912], ["O", 0.3124, 0.3419, 0.7299], ["O", 0.4112, 0.6318, 0.0207], ["O", 0.4401, 0.8961, 0.0396], ["O", 0.8178, 0.1486, 0.1538], ["O", 0.1414, 0.8455, 0.7722], ["Sr", 0.6279, 0.8033, 0.4361], ["Hf", 0.5065, 0.0194, 0.6226], ["Hf", 0.866, 0.76, 0.2368], ["Hf", 0.5545, 0.4647, 0.5998], ["O", 0.9934, 0.2984, 0.0978], ["O", 0.6166, 0.9401, 0.7395], ["O", 0.0484, 0.1092, 0.253], ["Sr", 0.5584, 0.7286, 0.7458], ["O", 0.9757, 0.6748, 0.8405], ["Hf", 0.1744, 0.3191, 0.11], ["Hf", 0.2939, 0.8399, 0.6526], ["O", 0.0937, 0.5128, 0.1009], ["O", 0.6083, 0.3187, 0.4899], ["O", 0.1807, 0.133, 0.8138], ["O", 0.1488, 0.3346, 0.2905], ["O", 0.1835, 0.4478, 0.5065], ["O", 0.9258, 0.4514, 0.9198], ["O", 0.4826, 0.151, 0.7615], ["Hf", 0.9398, 0.8299, 0.4947], ["Hf", 0.2916, 0.1814, 0.6731], ["O", 0.3869, 0.2923, 0.3485], ["O", 0.8876, 0.2123, 0.4393], ["O", 0.6365, 0.0635, 0.0525], ["Hf", 0.3975, 0.9161, 0.208], ["O", 0.8379, 0.9068, 0.8792], ["O", 0.7794, 0.8469, 0.0875], ["Sr", 0.2383, 0.139, 0.3573], ["O", 0.3759, 0.8056, 0.8063], ["Hf", 0.0874, 0.5206, 0.9104], ["Sr", 0.1749, 0.772, 0.3388], ["O", 0.8854, 0.6378, 0.0883], ["O", 0.4517, 0.8526, 0.5747], ["O", 0.7739, 0.1437, 0.8894], ["O", 0.2054, 0.9382, 0.9813], ["O", 0.8151, 0.8641, 0.6134], ["Sr", 0.9758, 0.2471, 0.8718], ["O", 0.2637, 0.6638, 0.6529], ["O", 0.1327, 0.8082, 0.5506], ["Hf", 0.2847, 0.491, 0.6427], ["O", 0.4546, 0.5217, 0.7299], ["Hf", 0.5188, 0.182, 0.3893], ["O", 0.1605, 0.1849, 0.5586], ["O", 0.715, 0.6697, 0.8818], ["O", 0.001, 0.9913, 0.485], ["O", 0.2735, 0.767, 0.1464], ["O", 0.406, 0.4777, 0.5049], ["Hf", 0.7846, 0.9844, 0.7287], ["Hf", 0.3132, 0.7888, 0.9657], ["Sr", 0.991, 0.5031, 0.4394], ["Hf", 0.261, 0.59, 0.1223], ["O", 0.4448, 0.0681, 0.2753], ["Hf", 0.85, 0.7395, 0.9469], ["O", 0.4933, 0.8015, 0.2787], ["O", 0.2284, 0.1566, 0.0964], ["O", 0.4056, 0.1553, 0.5366], ["O", 0.7417, 0.3923, 0.091], ["O", 0.2594, 0.585, 0.2976], ["Hf", 0.9322, 0.2303, 0.2576], ["O", 0.9507, 0.666, 0.5928], ["Hf", 0.7993, 0.0159, 0.027], ["O", 0.1754, 0.3729, 0.9352]]}, "structure_after_r2scan": {"lattice_angstrom": [[11.344, -0.021, -0.247], [-0.021, 11.515, 0.072], [-0.247, 0.072, 11.447]], "sites_fractional": [["O", 0.208, 0.6389, 0.9353], ["Sr", 0.5808, 0.7323, 0.1192], ["O", 0.5827, 0.0324, 0.4655], ["O", 0.5621, 0.2597, 0.9551], ["Hf", 0.0838, 0.695, 0.6963], ["Sr", 0.8194, 0.5471, 0.7148], ["O", 0.6011, 0.2537, 0.2515], ["Hf", 0.2659, 0.4101, 0.3777], ["O", 0.3239, 0.4053, 0.0896], ["O", 0.8893, 0.4187, 0.2721], ["Hf", 0.0985, 0.9975, 0.8544], ["O", 0.9762, 0.068, 0.7329], ["O", 0.9145, 0.285, 0.6664], ["O", 0.8263, 0.8708, 0.3672], ["O", 0.0012, 0.7252, 0.3448], ["Hf", 0.0068, 0.1565, 0.5799], ["Hf", 0.7714, 0.2892, 0.557], ["Hf", 0.8945, 0.4626, 0.0969], ["O", 0.66, 0.3614, 0.7149], ["Hf", 0.6317, 0.2093, 0.8023], ["O", 0.2112, 0.9284, 0.2668], ["O", 0.1127, 0.5199, 0.7305], ["Sr", 0.4025, 0.087, 0.9746], ["Hf", 0.1036, 0.0082, 0.1386], ["O", 0.6252, 0.6136, 0.5796], ["O", 0.7945, 0.4529, 0.5201], ["O", 0.3105, 0.0139, 0.6155], ["O", 0.7262, 0.6678, 0.2736], ["O", 0.7089, 0.1377, 0.6549], ["Sr", 0.6826, 0.4578, 0.3122], ["Sr", 0.4449, 0.4376, 0.9192], ["O", 0.9503, 0.9153, 0.1489], ["Hf", 0.6706, 0.2246, 0.1047], ["O", 0.0006, 0.0644, 0.9854], ["O", 0.3166, 0.3465, 0.7437], ["O", 0.4205, 0.6319, 0.0157], ["O", 0.433, 0.8901, 0.055], ["O", 0.8314, 0.1564, 0.1578], ["O", 0.1383, 0.8504, 0.7721], ["Sr", 0.6364, 0.8029, 0.4461], ["Hf", 0.5077, 0.0137, 0.6137], ["Hf", 0.8644, 0.7704, 0.2335], ["Hf", 0.5531, 0.4633, 0.5954], ["O", 0.9863, 0.3066, 0.0968], ["O", 0.6293, 0.9295, 0.7248], ["O", 0.0583, 0.1135, 0.2649], ["Sr", 0.5447, 0.7253, 0.7489], ["O", 0.976, 0.6733, 0.8386], ["Hf", 0.1722, 0.3131, 0.0986], ["Hf", 0.291, 0.8482, 0.6564], ["O", 0.1028, 0.5085, 0.0908], ["O", 0.6059, 0.3246, 0.4748], ["O", 0.2252, 0.1052, 0.8186], ["O", 0.1276, 0.335, 0.2843], ["O", 0.17, 0.4844, 0.5015], ["O", 0.9117, 0.4597, 0.9167], ["O", 0.479, 0.1253, 0.7698], ["Hf", 0.9595, 0.8513, 0.4876], ["Hf", 0.31, 0.1862, 0.6827], ["O", 0.3597, 0.2715, 0.3507], ["O", 0.8921, 0.2228, 0.4425], ["O", 0.6495, 0.0548, 0.0643], ["Hf", 0.3803, 0.9055, 0.2182], ["O", 0.8574, 0.9049, 0.883], ["O", 0.76, 0.8328, 0.0736], ["Sr", 0.2308, 0.0946, 0.3991], ["O", 0.3753, 0.8399, 0.8176], ["Hf", 0.0808, 0.5146, 0.9055], ["Sr", 0.2161, 0.7276, 0.3622], ["O", 0.8943, 0.6423, 0.0926], ["O", 0.4502, 0.8433, 0.5816], ["O", 0.7696, 0.1262, 0.8834], ["O", 0.1904, 0.9226, 0.9976], ["O", 0.8455, 0.8911, 0.6101], ["Sr", 0.9531, 0.2498, 0.8777], ["O", 0.2688, 0.6674, 0.6689], ["O", 0.1407, 0.8074, 0.5481], ["Hf", 0.281, 0.4945, 0.6496], ["O", 0.4576, 0.5238, 0.7253], ["Hf", 0.5085, 0.1825, 0.3858], ["O", 0.1675, 0.2164, 0.5708], ["O", 0.7168, 0.6641, 0.8678], ["O", 0.0291, 0.0125, 0.4925], ["O", 0.2718, 0.7472, 0.1475], ["O", 0.3927, 0.4588, 0.5127], ["Hf", 0.7933, 0.9895, 0.7334], ["Hf", 0.304, 0.7879, 0.9667], ["Sr", 0.9707, 0.5275, 0.4374], ["Hf", 0.2739, 0.5752, 0.1105], ["O", 0.4242, 0.0582, 0.2818], ["Hf", 0.8479, 0.7361, 0.9443], ["O", 0.4767, 0.7942, 0.3], ["O", 0.2197, 0.1476, 0.0922], ["O", 0.4317, 0.1779, 0.5527], ["O", 0.7321, 0.396, 0.0895], ["O", 0.2949, 0.5494, 0.2846], ["Hf", 0.9511, 0.245, 0.2654], ["O", 0.9487, 0.6818, 0.585], ["Hf", 0.8172, 0.0038, 0.0395], ["O", 0.1401, 0.3523, 0.9252]]}, "run_times": ["r²SCAN and HSE06 on the channel's crystal in our DFT code (8 atoms): 40 s on 16 vCPUs (AMD EPYC).", "melt, quench and vibrations of the glass with PET-MAD, 6 runs (100 atoms): 2,120 to 2,501 s each on 4 vCPUs (AMD EPYC).", "r²SCAN relaxation of the glass in our DFT code, 6 runs (100 atoms): 233 to 700 s each on 16 vCPUs (AMD EPYC, Intel Xeon).", "levels of the glass in our DFT code, once with HSE06 and twice with dielectric-dependent PBE0, 6 runs (100 atoms): 541 to 2,048 s each on 16 vCPUs (AMD EPYC, Intel Xeon).", "melt and quench of the insulator on the channel with PET-MAD, 10 runs (220 atoms): 508 to 1,295 s each on 16 vCPUs (AMD EPYC, Intel Xeon).", "r²SCAN relaxation of the stack in our DFT code, 10 runs (220 atoms): 274 to 540 s each on 16 vCPUs (AMD EPYC, Intel Xeon)."]}